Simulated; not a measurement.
{"formula": "SrCa8Rh2", "space_group": "C2/m", "property": "optical response and colour of a metal", "method": {"name": "r²SCAN", "program": "dft", "known_error": "In our tests on 21 metals, its reflectance near 633 nm missed the measured one by 4 percentage points in the median, but by 19 to 28 in copper, TiN and AuAl₂, and in an earlier test by 38 in VN."}, "notes": ["The spectrum is that of independent particles, without local fields or spin–orbit coupling. The free electrons' damping isn't calculated, but taken as 0.1 eV. The transitions between bands are smeared by 0.1 eV, and their lifetimes, which would smooth peaks and dips, are left out.", "A reflectance is a flat surface's at normal incidence, and the colour is that of its mirror reflection in daylight. They and ε are means over polarisations. The film is free-standing and has that mean ε, and the sunlight is AM1.5G. The sphere is far smaller than the wavelength, and a value for a range is a mean over photon energy.", "The lowest plasmon is taken as the first energy at which ε₁ rises through zero with an ε₂ under 2, or under 5 if that zero is sharp. The strongest peak of energy loss can lie far higher. Over 8 eV ε₁ often grazes zero, so the plasmon can be many eV wide, and another zero could have counted. Its energy hasn't been tested against measurement."], "structure": {"cell": {"a": 17.196, "b": 7.296, "c": 6.464, "beta": 95.43}, "sites": [["Sr", "2a", 0, 0, 0], ["Ca", "4i", 0.2176, 0, 0.9013], ["Ca", "4i", 0.4184, 0, 0.1705], ["Ca", "8j", 0.1463, 0.2473, 0.4014], ["Rh", "4i", 0.2718, 0, 0.3287]], "relaxed_in": "r²SCAN", "starting_structure": "a calculated one from the Alexandria database"}, "values": {"unscreened_plasma_energy_of_free_electrons_eV": 2.65, "least_unscreened_plasma_energy_over_polarisations_eV": 2.29, "polarisation_of_plasmon_and_onset": "in the direction in which the crystal conducts best", "lowest_plasmon_eV": 9.03, "interband_onset_eV": null, "reflectance_percent": {"450 nm": 49, "550 nm": 53, "633 nm": 57, "650 nm": 59}, "permittivity_at_633_nm": {"ε1": -5.3, "ε2": 6.9}, "interband_ε2": {"0.5 eV": 73, "0.75 eV": 42, "1 eV": 27, "1.25 eV": 16, "1.5 eV": 10, "2 eV": 6.8, "3 eV": 4.5, "5 eV": 2.6}, "plasmonic_quality_−ε1/ε2_at_633_nm": 0.77, "colour_CIELAB": {"L*": 78, "a*": 1, "b*": 4, "C*": 4}, "sunlight_absorbed_by_an_opaque_piece_percent": 37, "daylight_through_a_10_nm_film_percent": 51, "width_of_hyperbolic_range_eV": 0.0, "absorption_of_a_small_sphere_in_water_um2_per_um3": {"400 to 700 nm": 45, "700 to 1350 nm": 8.0}, "mean_interband_ε2_from_800_to_2500_nm": 30}, "ground_state": {"method": "r²SCAN", "program": "dft", "energy_above_hull_meV_per_atom": 96, "magnetic_order": "none"}, "notes_on_the_results": {"notes": ["The free electrons' plasma energy is 2.65 eV (2.8 at 29° from a, 2.8 at 24° from c and 2.3 along b). The plasmon is given for light polarised in the direction in which the crystal conducts best. That polarisation's ε₁ first rises through zero at 4.90 eV, but with an ε₂ of 2.7 that is too damped to count as a plasmon. With such a loss a zero counts only if its width is under a fifth of its energy, and this one's width is more than that energy. The lowest zero that is sharp, or has little loss, is the plasmon at 9.03 eV.", "For light polarised in the direction in which the crystal conducts best, the ε₂ of the transitions between bands is already over 1 at 0.3 eV, the lowest energy that is looked at, so no onset is given. A clear window, in which it stays under 1 just above the plasmon, is looked for only where the plasmon lies under 5 eV.", "At 633 nm, by axis, ε is −7.1 + 7.6i along b, −4.9 + 6.8i along c and −4.0 + 6.3i perpendicular to the bc plane. Depending on the polarisation, the reflectance runs from 53 to 63%, a contrast of 10 points.", "Between 0.5 and 5 eV, a small sphere of it in water absorbs with its most prominent peak at 3.48 eV, where its cross-section for each volume is 101 μm² per μm³ and ε is −2.0 + 2.3i for the polarisation that absorbs most. The sphere's plasmon needs ε₁ near −3.5 and a small ε₂.", "From 4.56 eV to 4.73 eV, ε₁ is negative for one polarisation and positive for another, and that is the widest of several such stretches. But to count as hyperbolic it has to be larger in size than ε₂ in both, and no such range is 0.05 eV wide. Within that stretch it comes nearest at 4.64 eV, where ε is −0.70 + 2.6i at 5° from c and 0.03 + 2.4i along b."]}, "run_times": {"this_property": ["r²SCAN single point with independent-particle optics (11 atoms, 160 k-points, 80-point k-mesh for the optics, 226 bands, k·p interpolation between the k-points): 43 s on 16 vCPUs (AMD EPYC)."]}}